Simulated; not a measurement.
{"formula": "SrZnOS", "space_group": "Pnma", "property": "band gap under pressure", "method": {"name": "r²SCAN, from cells of slightly less and more volume with the shape and atoms relaxed, at 0 K", "program": "dft", "known_error": "In our tests of r²SCAN on nine mostly stiff crystals without moments, the gap's dE/d ln V was on average 1.0 eV from the measured one and its dE/dP 7 meV per GPa, though a soft crystal's error per GPa can be many times that."}, "notes": ["The remaining notes are on the crystal's structure and ground state.", "The gap in r²SCAN is typically 20 to 30% too narrow, by our tests."], "values": {"gap_slope_with_pressure_meV_per_GPa": 56.8, "gap_slope_with_log_volume_eV": -3.72, "least_direct_gap_slope_with_log_volume_eV": -3.72, "hydrostatic_bulk_modulus_GPa": 65.5}, "structure": {"cell": {"a": 5.969, "b": 3.916, "c": 13.347}, "sites": [["Sr", "4c", 0.2527, 0.25, 0.0989], ["Zn", "4c", 0.3234, 0.25, 0.8174], ["O", "4c", 0.1527, 0.25, 0.6954], ["S", "4c", 0.2549, 0.25, 0.4164]], "relaxed_in": "r²SCAN", "starting_structure": "a calculated one from the Open Quantum Materials Database"}, "ground_state": {"method": "r²SCAN", "program": "dft", "energy_above_hull_meV_per_atom": 9, "band_gap_eV": 3.09, "magnetic_order": "none"}, "notes_on_the_results": {"notes": ["With 2% less and more volume (steps of 0.02 in ln V), and the shape and atoms relaxed, the pressure changes by +1.35 and −1.27 GPa, which is a bulk modulus of 65.5 GPa. Each 1% of volume changes a by 0.29%, b by 0.30% and c by 0.41%.", "The r²SCAN gap changes by +72 meV when squeezed and by −77 meV when stretched, so dE/d ln V is −3.72 eV and dE/dP is 56.8 meV per GPa.", "The gap stays direct, so the least direct gap has nearly the same slope.", "The remaining notes are on the crystal's structure and ground state.", "The crystal lies 9 meV per atom above another structure of this formula, one from OQMD in space group P6_3mc."]}, "run_times": {"this_property": ["r²SCAN relaxation in a fixed cell, 6 runs (16 atoms, 140 k-points): from 11 s (1 step) to 23 s (5 steps) on 16 vCPUs (AMD EPYC), summing to 1.7 min.", "r²SCAN single point with band energies, 3 runs (16 atoms, 30 k-points, bands at 22 k-points): 12 to 14 s each on 4 vCPUs (AMD EPYC), summing to 39 s.", "Together these used 30 vCPU-minutes."]}}